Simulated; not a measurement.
{"formula": "Rb3LiCd2F9", "space_group": "P-3m1", "property": "magnetic ordering temperature, exchange couplings and magnons", "method": {"name": "r²SCAN linear response, with a classical Monte Carlo", "program": "The DFT code and UppASD 6.0.2"}, "notes": ["These values belong to the calculated collinear order, which may well not be the real one, and another order would have others.", "The spins are turned slightly, with all the electrons free to relax, and the energy is mapped on E = −Σ J e·e over pairs of unit vectors, so a positive J favours parallel spins.", "The Curie–Weiss temperature is much rougher than an ordering temperature, and can have the wrong sign where couplings compete.", "A coupling's neighbours are the number of such pairs that an atom of its first site has, on average.", "An element's sites are numbered as they come in the structure.", "The remaining notes are on the crystal's structure and ground state.", "Without a U, r²SCAN can turn an insulating oxide or halide with moments into a metal.", "r²SCAN can give a metal moments that are too large, or that the real one lacks, and can choose the wrong order."], "caution": "Some of these results are doubtful; see the notes after them.", "structure": {"cell": {"a": 6.02, "c": 7.421}, "sites": [["Rb", "1a", 0, 0, 0], ["Rb", "2d", "1/3", "2/3", 0.3456], ["Li", "1b", 0, 0, 0.5], ["Cd", "2d", "1/3", "2/3", 0.8212], ["F", "3e", 0.5, 0, 0], ["F", "6i", 0.1612, 0.8388, 0.6638]], "relaxed_in": "r²SCAN", "starting_structure": "a calculated one from the Alexandria database"}, "values": {"curie_temperature_K": 85, "mean_field_temperature_K": 201, "curie_weiss_temperature_K": 197, "model_keeps_the_order": true, "magnon_bandwidth_meV": 1500, "mean_spins_with_what_they_induce_μB": {"Cd": 0.16, "F1": 0.08, "F2": 0.07}, "chief_couplings": [{"pair": "Cd–F2", "distance_Å": 2.14, "neighbours": 3, "J_meV": 12.2}, {"pair": "Cd–F2", "distance_Å": 6.51, "neighbours": 3, "J_meV": 2.0}, {"pair": "Cd–F2", "distance_Å": 6.51, "neighbours": 3, "J_meV": 0.0}, {"pair": "Cd–F1", "distance_Å": 2.19, "neighbours": 3, "J_meV": 11.7}, {"pair": "F2–F2", "distance_Å": 2.91, "neighbours": 2, "J_meV": 1.2}, {"pair": "F2–F2", "distance_Å": 2.96, "neighbours": 2, "J_meV": 0.48}, {"pair": "F1–F1", "distance_Å": 3.01, "neighbours": 4, "J_meV": 0.44}, {"pair": "F1–F2", "distance_Å": 3.06, "neighbours": 4, "J_meV": 0.42}, {"pair": "F1–F2", "distance_Å": 4.32, "neighbours": 2, "J_meV": 6.8}, {"pair": "Cd–Cd", "distance_Å": 4.37, "neighbours": 3, "J_meV": 4.3}]}, "ground_state": {"method": "r²SCAN", "program": "dft", "energy_above_hull_meV_per_atom": 9, "magnetic_order": "ferromagnetic", "kind_of_order_is_decided_in_this_method": false}, "notes_on_the_results": {"notes": ["No d or f shell in it has a moment of over 0.25 μB, so the model takes the atoms with the largest moments for its spins. Such moments needn't act as rigid spins, so its temperatures may be far off.", "An oxide or a halide without a gap is often a false metal, whose couplings can be far from the real crystal's.", "In this calculation it is a metal.", "All of one atom's couplings add up to: Cd +91.2, F1 +40.0, F2 +28.7 meV. The model fades them out between 12 and 24 Å, and each sum is of the faded ones, though the chief couplings are given whole.", "In the model this order is stable against every small turn, so no spiral, canting or other order lies lower.", "Moments this small change their size as they turn, which the model leaves out, so the temperatures may be wrong by a factor of two or more.", "The magnons are from linear spin-wave theory without anisotropy, and the stiffness D of ħω = Dq² is 417 meV Å², the geometric mean of three principal values that run from 140 to 710. That is an exchange stiffness A of 0.72 pJ/m. But the long waves depend too much on distant couplings for that to be given as a value. The higher magnons would be broadened by the electrons' spin flips. The model holds these small moments at a fixed size, so its magnons may be far off.", "The response is on a k-mesh of 448 points, with a smearing of 0.1 eV.", "A metal's distant couplings converge slowly. In our test on 142 metals of up to 16 atoms, by the force theorem, a k-mesh 1.5 times as fine, with the couplings faded out by 36 Å, changed the mean-field temperature by a median 1%. It changed those stiffnesses and magnon speeds that we would give as values by a median 3%, and one in ten by over 14%, and it reversed the order's stability against small turns in 9 of the metals.", "The remaining notes are on the crystal's structure and ground state.", "The magnetic order is undecided, since a rougher run with opposed spins, which are slight within the atomic spheres, ended near or below parallel spins and wasn't followed up.", "The ground state's Fermi level lies about 0.2 eV below a gap of about 5.2 eV, with 1 hole between them for every 15 atoms."]}, "run_times": {"this_property": ["r²SCAN single point (15 atoms, 100 k-points, spin-polarised, light settings): 13 s on 4 vCPUs (Intel Xeon).", "r²SCAN single point with exchange couplings (15 atoms, 448 k-points, spin-polarised): 12 min on 4 vCPUs (Intel Xeon).", "UppASD, classical Heisenberg Monte Carlo temperature scan with the model's ground state and spin waves (11 spins and 15,168 couplings per cell, supercells of some thousands of spins): 8.4 min on 4 vCPUs (Intel Xeon).", "Together these used 81 vCPU-minutes."]}}